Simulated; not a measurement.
{"formula": "LiSrGaF6", "space_group": "P-31c", "property": "spin–orbit splittings at the band edges", "method": {"name": "r²SCAN with spin–orbit coupling", "program": "dft", "known_error": "In our tests on 11 semiconductors with no atom heavier than tellurium, r²SCAN's split-off energies were typically 5% under the measured ones (in Carrier and Wei, arXiv:cond-mat/0403409), while its gaps are usually too narrow, and its spin splittings have had only one test against measurement (Sakano et al., arXiv:1205.3005)."}, "notes": ["The bands, and so the gap, were made self-consistent with spin–orbit coupling, with no atom moved.", "The crystal has an inversion, which with time reversal keeps every level twofold, so no band's spins are split.", "Coordinates of k are in the reciprocal axes of the conventional cell.", "The remaining notes are on the crystal's structure and ground state.", "The gap of a halide in r²SCAN is typically 25 to 35% too narrow, by our tests."], "structure": {"cell": {"a": 5.137, "c": 10.405}, "sites": [["Li", "2c", "1/3", "2/3", 0.25], ["Sr", "2b", 0, 0, 0], ["Ga", "2d", "2/3", "1/3", 0.25], ["F", "12i", 0.0176, 0.3786, 0.6462]], "relaxed_in": "r²SCAN", "starting_structure": "a calculated one from the Materials Project"}, "values": {"r²SCAN_gap_without_the_coupling_eV": 7.5, "r²SCAN_gap_with_the_coupling_eV": 7.5, "valence_top_at": "near k = (0.17, 0.17, 0.25)", "conduction_bottom_at": "Γ", "valence_spin_splitting_meV": 0, "valence_spin_splitting_coefficient_α_eV_Å": 0, "conduction_spin_splitting_meV": 0, "conduction_spin_splitting_coefficient_α_eV_Å": 0}, "ground_state": {"method": "r²SCAN", "program": "dft", "energy_above_hull_meV_per_atom": 0, "magnetic_order": "none"}, "notes_on_the_results": {"notes": ["Without the coupling, neither edge is a threefold level that lies clear of the other bands, so no split-off energy is given."]}, "run_times": {"this_property": ["r²SCAN+SOC single point with band energies (18 atoms, 48 k-points, with a search for the band edges over many further k-points): 10 s on 16 vCPUs (AMD EPYC)."]}}